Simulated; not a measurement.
{"formula": "Ba2Ni2Ga3", "space_group": "C2/m", "property": "Bader charges", "method": {"name": "r²SCAN, with Bader's analysis of the density", "program": "our DFT code", "known_error": "In our tests on over 100 crystals, our DFT code's and VASP's mean charges of an element differed by 0.01 e in the median, and by about 0.3 e at most, in perchlorates, where our DFT code's match a calculation with all the electrons."}, "notes": ["Sites are numbered by element in the order of the structure's list, and are given only where an element's atoms differ by 0.05 e or more.", "A Bader charge is not an oxidation state: in a salt it's usually smaller, and in an alloy it also counts how the atoms share the space.", "Our own script averages the atoms' charges, and gives any maximum of the density on a bond between two like atoms of a non-metal or metalloid to those atoms.", "Electrons between the atoms, as in an electride, count as an atom's unless the density has a maximum there."], "structure": {"cell": {"a": 11.832, "b": 4.044, "c": 7.751, "beta": 124.85}, "sites": [["Ba", "4i", 0.3654, 0, 0.2412], ["Ni", "4i", 0.3854, 0, 0.8003], ["Ga", "2a", 0, 0, 0], ["Ga", "4i", 0.1635, 0, 0.4342]], "relaxed_in": "r²SCAN", "starting_structure": "a calculated one from the Alexandria database"}, "values": {"mean_charges_e": {"Ba": 1.05, "Ni": -0.58, "Ga": -0.31}, "charges_of_unlike_sites_e": {"Ga1": -0.24, "Ga2": -0.35}, "mean_basin_volumes_Å3": {"Ba": 27.5, "Ni": 17.6, "Ga": 20.7}}, "ground_state": {"method": "r²SCAN", "program": "our DFT code", "energy_above_hull_meV_per_atom": 68, "magnetic_order": "none"}, "run_times": {"this_property": ["Our DFT code, r²SCAN single point with Bader charges (7 atoms, 640 k-points): 11 s on 16 vCPUs (AMD EPYC)."]}}